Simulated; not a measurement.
{"formula": "Au14SbAs", "space_group": "Amm2", "property": "Mössbauer parameters", "of": {"nucleus": "197Au"}, "method": {"name": "r²SCAN", "program": "dft", "known_error": "Those of linear gold(I) were 11 to 38% too small, and those of square-planar gold(III) up to 1.9 mm/s off, most of all where the measured one is near zero."}, "notes": ["Spin–orbit coupling is left out, which can move the gradients at and beside Au and Sb. In our tests it moved some heavy elements' by next to nothing, and Bi's in Bi₂Se₃ by over half.", "Where the asymmetry is near 1, the signs and Vzz's axis say little."], "caution": "Some of these results are doubtful; see the notes after them.", "values": {"sites": {"Au1": {"isomer_shift_mm_per_s": null, "quadrupole_splitting_mm_per_s": 0.12, "Vzz_1e21_V_per_m2": 1.04, "asymmetry": 0.86, "Vzz_axis": "along c"}, "Au2": {"isomer_shift_mm_per_s": null, "quadrupole_splitting_mm_per_s": 0.14, "Vzz_1e21_V_per_m2": 1.2, "asymmetry": 0.83, "Vzz_axis": "along c"}, "Au3": {"isomer_shift_mm_per_s": null, "quadrupole_splitting_mm_per_s": 0.56, "Vzz_1e21_V_per_m2": 4.79, "asymmetry": 0.76, "Vzz_axis": "towards a neighbouring Sb"}, "Au4": {"isomer_shift_mm_per_s": null, "quadrupole_splitting_mm_per_s": 0.35, "Vzz_1e21_V_per_m2": 3.03, "asymmetry": 0.77, "Vzz_axis": "at 13° to its shortest bond (to As)"}, "Au5": {"isomer_shift_mm_per_s": null, "quadrupole_splitting_mm_per_s": 0.11, "Vzz_1e21_V_per_m2": 0.91, "asymmetry": 0.77, "Vzz_axis": "along a"}, "Au6": {"isomer_shift_mm_per_s": null, "quadrupole_splitting_mm_per_s": 0.76, "Vzz_1e21_V_per_m2": 6.65, "asymmetry": 0.67, "Vzz_axis": "at 40° to its shortest bond (to As)"}, "Au7": {"isomer_shift_mm_per_s": null, "quadrupole_splitting_mm_per_s": 0.68, "Vzz_1e21_V_per_m2": 6.0, "asymmetry": 0.66, "Vzz_axis": "at 72° to its shortest bond (to Au)"}}}, "structure": {"cell": {"a": 9.723, "b": 5.882, "c": 10.144}, "sites": [["Au", "2a", 0, 0, -0.0007], ["Au", "2a", 0, 0, 0.5], ["Au", "4c", 0.245, 0, 0.6677], ["Au", "4c", 0.25, 0, 0.1641], ["Au", "4d", 0, 0.2473, 0.2471], ["Au", "4e", 0.5, 0.2447, 0.7562], ["Au", "8f", 0.2431, 0.2497, 0.9148], ["Sb", "2b", 0.5, 0, 0.5013], ["As", "2b", 0.5, 0, 1.0203]], "relaxed_in": "r²SCAN", "starting_structure": "a calculated one from the Alexandria database"}, "ground_state": {"method": "r²SCAN", "program": "dft", "energy_above_hull_meV_per_atom": 99, "magnetic_order": "none"}, "notes_on_the_results": {"notes": ["The parameters are for atoms at rest. Velocities are for the γ ray of 77.3 keV. The splitting has the sign of eQVzz, for the ground level's tabulated quadrupole moment Q of +547 mb (Stone, IAEA, INDC(NDS)-0833, 2021). A site's number counts its element's sites in the structure's order.", "At Au1 the isomer shift comes out as −1.09 mm/s.", "At Au1, a coarser mesh of k-points changes the quadrupole splitting by 0.01 mm/s.", "At Au2 the isomer shift comes out as −1.18 mm/s.", "At Au2, a coarser mesh of k-points changes the quadrupole splitting by 0.02 mm/s.", "At Au3 the isomer shift comes out as −0.82 mm/s.", "At Au4 the isomer shift comes out as −0.97 mm/s.", "At Au5 the isomer shift comes out as −0.99 mm/s.", "At Au5, a coarser mesh of k-points changes the quadrupole splitting by 0.01 mm/s.", "At Au6 the isomer shift comes out as −0.01 mm/s.", "At Au6, a coarser mesh of k-points changes the quadrupole splitting by 0.04 mm/s.", "At Au7 the isomer shift comes out as −0.72 mm/s.", "By Löwdin's projections in the DFT code, Au3's d orbitals hold 9.77 electrons, and dxy + dx²−y² − (dxz + dyz)/2 − dz² is +0.02, with z along the axis of Vzz; Au6's d orbitals hold 9.72 electrons, and dxy + dx²−y² − (dxz + dyz)/2 − dz² is +0.05, with z along the axis of Vzz; Au7's d orbitals hold 9.76 electrons, and dxy + dx²−y² − (dxz + dyz)/2 − dz² is +0.01, with z along the axis of Vzz. These counts move charge from anions to cations, so they compare only between sites with like neighbours, and to about 0.03 electron. A positive imbalance makes Vzz more positive, but uneven p orbitals, which aren't counted, often outweigh it.", "The isomer shift is against a source in Pt, from the density at the nucleus by a straight line that is fitted to the measured shifts of 12 sites. It misses those by nearly a fifth of their range, so the shift isn't given as a value."]}, "run_times": {"this_property": ["r²SCAN single point with electric field gradients (16 atoms, 640 k-points): 3.8 min on 4 vCPUs (Intel Xeon).", "r²SCAN single point with electric field gradients on a coarser k-mesh as a check (16 atoms, 375 k-points): 2.5 min on 4 vCPUs (Intel Xeon).", "r²SCAN single point (16 atoms, 864 k-points): 1.8 min on 16 vCPUs (Intel Xeon).", "Together these used 54 vCPU-minutes."]}}